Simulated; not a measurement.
{"material": "amorphous Ge₃₃Te₃₅Se₃₂", "family": "infrared chalcogenide glasses", "design": {"base": "Se", "second": "Ge", "second_percent": 33, "third": "Te", "third_percent": 35, "fourth": null, "fourth_percent": 0}, "nominal_atomic_percent": {"Ge": 33.0, "Se": 32.0, "Te": 35.0}, "method": "One cell of this glass, which learned potentials quenched from the melt and DFT then relaxed. One cell's values scatter about the glass's. The melts were cooled under a load, which was chosen to bring six trial glasses near their measured densities. So fast a quench leaves more disorder than a real glass has, and the composition may really crystallise or unmix. VASP then calculated the cells in r²SCAN+rVV10 at one k-point, without spin. A cell counts as relaxed if no force is over 0.15 eV/Å. A learned potential proposes how the ions follow a strain or a field, and directions in which it slides are pinned. That can leave one cell's modulus a fifth too high. The moduli are Voigt's averages, an upper bound. Neighbours are counted within 0.4 Å of the sum of their covalent radii but not across four-membered rings, and their means are over the atoms. The mean bond length averages each kind of bond's median. The formation energy is from the elements' crystals and molecules, whose runs had their own cutoff and k-meshes, with no correction. The electrons' responses are plain r²SCAN's. The spectrum is of independent electrons on a finer mesh, with the empty bands raised by HSE06's shift. Tauc's line is fitted where α is 100,000 to 400,000 per cm. The index is at 1550 nm, from that spectrum alone. The index leaves out the defects' absorption, below the Tauc gap or under 0.25 eV in r²SCAN. A nearly gapless cell's index can be a fifth from the others'.", "check_against_measurements": {"summary": "Against measurements on chalcogenide films and glasses, this method's mean error, and its root-mean-square error in a change, were: density 3% low and 4% (32 cases, and 1 with no value); Young's modulus 14% low and 20% (32 cases); index 7% high and 11% (18 cases); dielectric constant κ 4% high and 24% (8 cases, and 2 with no value); Tauc gap 22% low and 29% (27 cases). Over amorphous materials of all sorts, they were 1% high and 2% for 50 bond lengths, and 1% high and 13% for 53 coordination numbers. Between like materials the Tauc gap did no better than predicting no change. There were too few cases to judge dielectric constant κ. No formation energy or thermal conductivity was compared.", "properties": {"density": {"bar": "met", "least_change_taken_as_resolved": "10%"}, "Young's modulus": {"bar": "missed, with an error in a change of 20%, against a bar of 13% and 44% for predicting no change", "least_change_taken_as_resolved": "22%"}, "refractive index": {"bar": "missed, with an error in a change of 11%, against a bar of 3.5% and 22% for predicting no change", "least_change_taken_as_resolved": "13%"}, "mean bond length": {"bar": "missed, with an error in a change of 2.7% among films, against a bar of 2% and 22% for predicting no change", "least_change_taken_as_resolved": "4%"}, "mean coordination number": {"bar": "missed, with an error in a change of 13% (15% among films), against a bar of 10% and 69% for predicting no change", "least_change_taken_as_resolved": "17%"}}, "failed": {"Tauc gap, between like materials": "an error in a change of 29%, against a bar of 9% and 24% for predicting no change"}}, "atoms_in_the_cell": {"Ge": 33, "Se": 32, "Te": 35}, "density_g_per_cm3": 4.946, "youngs_modulus_gpa": 21.792, "mean_coordination": 2.7, "mean_bond_length_angstrom": 2.557, "formation_energy_ev_per_atom": -0.059, "static_dielectric_constant": 18.054, "refractive_index": 3.69, "tauc_gap_ev": 0.745, "bulk_modulus_gpa": 17.008, "shear_modulus_gpa": 8.47, "electronic_dielectric_constant": 11.203, "hse06_gap_between_levels_at_gamma_ev": 0.912, "failures": [], "structure_from_the_learned_potential": {"cubic_cell_side_angstrom": 14.647, "positions_angstrom": {"Ge": [[3.275, 12.457, 5.714], [5.733, 7.373, 8.509], [10.484, 4.24, 14.002], [7.011, 3.249, 13.064], [3.552, 10.139, 4.576], [14.456, 3.096, 9.024], [3.455, 3.77, 5.053], [5.032, 12.239, 13.876], [9.448, 7.119, 1.443], [2.192, 7.147, 14.619], [9.634, 0.433, 5.71], [0.204, 10.814, 6.534], [1.197, 3.994, 2.36], [2.964, 13.024, 11.468], [9.29, 0.003, 13.869], [10.923, 10.413, 1.348], [10.884, 8.125, 12.794], [2.909, 7.563, 3.69], [2.18, 14.218, 0.423], [6.145, 11.036, 7.902], [11.041, 3.278, 7.347], [14.601, 10.902, 10.969], [0.401, 0.802, 12.031], [10.64, 1.887, 11.053], [10.75, 6.256, 6.903], [5.404, 13.863, 2.52], [9.194, 12.081, 6.381], [4.69, 5.949, 12.086], [13.696, 6.387, 0.823], [12.533, 8.472, 9.107], [1.557, 13.646, 2.816], [8.182, 8.717, 5.253], [6.923, 9.257, 11.124]], "Se": [[6.13, 9.901, 5.768], [9.878, 10.322, 4.885], [10.696, 5.006, 8.933], [11.408, 8.201, 2.258], [7.729, 13.685, 5.415], [14.011, 2.858, 11.346], [8.422, 11.34, 8.521], [8.803, 7.779, 13.902], [9.051, 2.013, 7.385], [5.277, 12.937, 11.444], [0.246, 8.451, 0.128], [12.381, 7.937, 6.793], [12.904, 1.862, 7.649], [3.453, 14.376, 4.124], [11.127, 13.426, 6.622], [3.359, 3.095, 2.759], [9.764, 4.754, 1.615], [8.934, 4.402, 12.23], [2.039, 12.273, 13.603], [14.613, 5.419, 8.365], [8.493, 7.03, 6.884], [2.565, 0.709, 11.096], [1.989, 11.618, 9.872], [4.403, 0.334, 0.45], [0.54, 1.158, 14.392], [5.006, 9.638, 9.507], [1.002, 13.062, 6.447], [3.963, 7.348, 1.493], [11.316, 4.577, 5.349], [6.607, 6.739, 10.81], [3.214, 7.831, 12.501], [7.615, 11.335, 13.694]], "Te": [[11.928, 10.37, 13.607], [11.404, 1.75, 13.767], [1.045, 3.646, 5.956], [14.483, 7.235, 10.293], [7.309, 7.85, 2.867], [10.497, 1.58, 3.547], [4.647, 11.285, 2.109], [2.071, 9.137, 6.9], [3.498, 4.316, 10.469], [4.802, 6.043, 5.098], [5.477, 4.944, 14.326], [13.104, 11.023, 8.619], [9.64, 13.95, 2.123], [14.399, 0.331, 4.195], [1.566, 10.954, 2.791], [11.407, 13.948, 10.418], [8.361, 0.342, 11.128], [12.327, 5.885, 12.966], [3.267, 6.309, 8.588], [7.53, 1.628, 0.364], [6.258, 2.184, 10.819], [13.756, 10.161, 4.193], [0.587, 6.129, 3.712], [5.079, 2.304, 6.438], [4.764, 13.232, 7.742], [8.339, 11.093, 1.485], [10.19, 8.544, 10.303], [13.655, 2.519, 2.609], [6.5, 2.034, 4.089], [13.493, 13.264, 12.085], [5.562, 9.457, 13.439], [1.934, 1.926, 8.037], [1.189, 4.71, 14.431], [12.014, 12.302, 2.801], [6.876, 4.849, 3.485]]}}, "structure_relaxed_by_dft": {"cubic_cell_side_angstrom": 14.663, "positions_angstrom": {"Ge": [[3.142, 12.46, 5.742], [5.797, 7.289, 8.564], [10.608, 4.131, 13.981], [7.036, 3.178, 13.092], [3.312, 10.129, 4.629], [14.457, 3.157, 9.119], [3.441, 3.742, 5.067], [5.043, 12.185, 13.892], [9.644, 7.214, 1.218], [2.161, 7.152, 14.544], [9.58, 0.568, 5.876], [0.129, 10.903, 6.637], [1.269, 4.076, 2.289], [3.053, 12.906, 11.412], [9.203, 14.545, 14.034], [10.882, 10.707, 1.182], [11.303, 8.449, 12.901], [2.986, 7.536, 3.682], [2.287, 14.14, 0.403], [6.082, 10.93, 7.785], [11.033, 3.376, 7.463], [14.572, 10.856, 11.092], [0.587, 0.74, 11.966], [10.732, 1.782, 11.155], [10.741, 6.343, 6.939], [5.381, 13.624, 2.537], [9.097, 12.182, 6.374], [4.718, 5.912, 12.12], [13.657, 6.14, 0.487], [12.476, 8.523, 9.161], [1.515, 13.646, 2.749], [8.172, 8.775, 5.156], [6.918, 9.286, 11.131]], "Se": [[5.964, 9.724, 5.682], [9.741, 10.52, 4.717], [10.698, 5.148, 9.012], [11.586, 8.445, 1.881], [7.623, 13.892, 5.582], [14.102, 2.798, 11.443], [8.367, 11.148, 8.406], [9.009, 7.792, 13.726], [8.999, 2.178, 7.527], [5.375, 12.771, 11.377], [0.133, 8.32, 14.563], [12.409, 7.993, 6.84], [12.871, 1.924, 7.75], [3.422, 14.31, 4.082], [11.031, 13.501, 6.746], [3.362, 3.068, 2.761], [10.001, 4.864, 1.55], [8.989, 4.267, 12.263], [2.091, 12.226, 13.566], [14.616, 5.491, 8.498], [8.507, 7.154, 6.879], [2.726, 0.582, 10.965], [1.978, 11.437, 9.943], [4.506, 0.242, 0.494], [0.808, 1.179, 14.332], [5.001, 9.564, 9.458], [0.913, 13.156, 6.524], [3.916, 7.405, 1.427], [11.347, 4.615, 5.43], [6.663, 6.73, 10.901], [3.251, 7.806, 12.469], [7.584, 11.306, 13.85]], "Te": [[11.179, 11.294, 13.387], [11.41, 1.584, 13.911], [1.022, 3.762, 5.968], [14.474, 7.311, 10.382], [7.508, 7.721, 2.763], [10.491, 1.684, 3.72], [4.386, 11.156, 2.005], [1.935, 9.123, 6.886], [3.597, 4.251, 10.45], [4.918, 5.958, 5.055], [5.512, 4.893, 14.348], [13.078, 11.077, 8.708], [9.607, 14.067, 2.332], [14.46, 0.524, 4.044], [1.33, 10.911, 2.831], [11.621, 13.881, 10.521], [8.466, 0.239, 11.185], [12.384, 5.588, 12.786], [3.251, 6.362, 8.738], [7.552, 1.694, 0.47], [6.357, 2.087, 10.837], [13.654, 10.195, 4.354], [0.644, 6.198, 3.651], [4.996, 2.247, 6.503], [4.707, 13.139, 7.74], [8.277, 11.144, 1.657], [10.224, 8.619, 10.377], [13.726, 2.639, 2.444], [6.397, 1.942, 4.144], [13.628, 13.288, 12.311], [5.628, 9.425, 13.518], [1.873, 1.97, 8.026], [1.348, 4.662, 14.353], [11.939, 12.439, 2.867], [7.004, 4.723, 3.562]]}}, "run_times": ["melt and quench on a learned NEP in LAMMPS, and an anneal on PET-MAD-S 1.6, 6 runs (100 atoms): 703 to 890 s each on 4 vCPUs (AMD EPYC, Intel Xeon).", "r²SCAN+rVV10 relaxation in VASP, 6 runs (100 atoms): 306 to 1,236 s each on 16 vCPUs (AMD EPYC, Intel Xeon).", "r²SCAN response to a field in VASP, 4 runs (100 atoms): 1,524 to 3,375 s each on 16 vCPUs (AMD EPYC, Intel Xeon).", "r²SCAN+rVV10 force constants in VASP, 4 runs (100 atoms): 516 to 772 s each on 16 vCPUs (AMD EPYC, Intel Xeon).", "r²SCAN+rVV10 elastic constants in VASP, 6 runs (100 atoms): 632 to 1,698 s each on 16 vCPUs (AMD EPYC, Intel Xeon).", "HSE06 levels in VASP, 4 runs (100 atoms): 175 to 219 s each on 16 vCPUs (AMD EPYC, Intel Xeon).", "r²SCAN optical spectrum in VASP, 4 runs (100 atoms): 480 to 839 s each on 16 vCPUs (AMD EPYC, Intel Xeon)."]}